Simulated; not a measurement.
{"formula": "Ti2WCo", "space_group": "P4/mmm", "property": "plasma frequency and Fermi velocity", "method": {"name": "r²SCAN", "program": "The DFT code and BoltzTraP2 26.3.1", "known_error": "In our tests on 28 metals, its plasma frequencies missed the measured ones by 13% in the median and were mostly too high, most of all in the magnets Fe and FeSn, at 1.7 and 2.6 times the measured."}, "notes": ["BoltzTraP2 interpolated the bands from 432 irreducible k-points. The sums over the Fermi surface are at 300 K, without spin–orbit coupling. The plasma frequency is Drude's, unscreened. All electrons are taken to have one mean free path λ, which isn't calculated. Correlations that make electrons heavier are left out.", "These are the figures of the magnetic order that is given, and can change much with that order.", "The remaining notes are on the crystal's structure and ground state.", "r²SCAN puts the magnetic metals Cr, Fe and Co too low in energy beside many of their compounds, so one that has been made can seem unstable, most of all where that element is among its competing phases.", "r²SCAN can give a metal moments that are too large, or that the real one lacks, and can choose the wrong order."], "caution": "The crystal's structure or ground state is in some doubt; see the notes after the results.", "values": {"plasma_frequency_eV": 4.92, "rms_fermi_velocity_1e5_m_per_s": 4.52, "resistivity_times_mean_free_path_1e-16_ohm_m2": 9.58, "lowest_plasma_frequency_eV": 3.38, "highest_plasma_frequency_eV": 5.54, "resistivity_times_mean_free_path_along_best_axis_1e-16_ohm_m2": 7.57, "resistivity_times_mean_free_path_along_worst_axis_1e-16_ohm_m2": 20.5}, "structure": {"cell": {"a": 3.078, "c": 6.183}, "sites": [["Ti", "2g", 0, 0, 0.2601], ["W", "1c", 0.5, 0.5, 0], ["Co", "1d", 0.5, 0.5, 0.5]], "relaxed_in": "r²SCAN", "starting_structure": "a calculated one from the Alexandria database"}, "ground_state": {"method": "r²SCAN", "program": "dft", "energy_above_hull_meV_per_atom": 79, "magnetic_order": "antiferromagnetic", "kind_of_order_is_decided_in_this_method": false}, "notes_on_the_results": {"notes": ["The plasma frequency is 5.54 eV in the ab plane and 3.38 along c, with a root mean square of 4.92. On their own k-mesh, these sums have 0.66 states per eV and atom at the Fermi level.", "The resistivity times λ is 7.57 × 10⁻¹⁶ Ω m² in the ab plane and 20.5 along c, with a harmonic mean of 9.58.", "The remaining notes are on the crystal's structure and ground state.", "The magnetic order is undecided, since the lowest states are too close to rank with confidence."]}, "run_times": {"this_property": ["r²SCAN single point with band energies, 5 runs (8 atoms, 1,800 k-points, spin-polarised): from 28 s (bands at 180 k-points) to 35 s (bands at 320 k-points) on 16 vCPUs (AMD EPYC), summing to 2.6 min.", "BoltzTraP2, band interpolation and Boltzmann transport, 3 runs (8 atoms, 16 bands): from 9 s (84 irreducible k-points) to 12 s (432 irreducible k-points) on 4 vCPUs (AMD EPYC), summing to 31 s.", "Together these used 43 vCPU-minutes."]}}